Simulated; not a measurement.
{"formula": "Ca2Pd5Ga4", "space_group": "Fmmm", "property": "electric field gradients and quadrupole couplings", "method": {"name": "r²SCAN", "program": "our DFT code", "known_error": "In our tests on 74 crystals, 83 quadrupole couplings of various elements lay typically 10% from the measured ones, and within 25% four times in five, though small ones can be far off."}, "notes": ["The gradients are for atoms at rest. Vzz is the tensor's principal value of largest size. A coupling is the size of eQVzz/h, for the isotope's tabulated quadrupole moment Q (Stone, IAEA, INDC(NDS)-0833, 2021). A site's number counts its element's sites in the structure's order."], "caution": "Some of these results are doubtful; see the notes after them.", "structure": {"cell": {"a": 5.67, "b": 9.582, "c": 15.234}, "sites": [["Ca", "8i", 0, 0, 0.3725], ["Pd", "4a", 0, 0, 0], ["Pd", "8e", 0.25, 0.25, 0], ["Pd", "8f", 0.25, 0.25, 0.25], ["Ga", "16m", 0, 0.1587, 0.1292]], "relaxed_in": "r²SCAN", "starting_structure": "a calculated one from the Alexandria database"}, "values": {"sites": {"Ca": {"Vzz_1e21_V_per_m2": 1.36, "asymmetry": 0.86, "isotope": "43Ca", "quadrupole_coupling_size_MHz": 1.34, "highest_NQR_line_MHz": 0.265}, "Pd1": {"Vzz_1e21_V_per_m2": -4.6, "asymmetry": 0.52, "isotope": "105Pd", "quadrupole_coupling_size_MHz": 73.5, "highest_NQR_line_MHz": 21.0}, "Pd2": {"Vzz_1e21_V_per_m2": -7.75, "asymmetry": 0.56, "isotope": "105Pd", "quadrupole_coupling_size_MHz": 124, "highest_NQR_line_MHz": 35.2}, "Pd3": {"Vzz_1e21_V_per_m2": 6.51, "asymmetry": 0.98, "isotope": "105Pd", "quadrupole_coupling_size_MHz": 104, "highest_NQR_line_MHz": 27.6}, "Ga": {"Vzz_1e21_V_per_m2": -9.04, "asymmetry": 0.48, "Vzz_axis": "at 35° to its shortest bond (to Pd)", "isotope": "69Ga", "quadrupole_coupling_size_MHz": 37.4, "highest_NQR_line_MHz": 19.4}}}, "ground_state": {"method": "r²SCAN", "program": "our DFT code", "energy_above_hull_meV_per_atom": 46, "magnetic_order": "none"}, "notes_on_the_results": {"notes": ["By Löwdin's projections, Ga's p orbital along the axis of Vzz holds 0.86 electrons, and the two across it 0.72 each on average. These counts move charge from anions to cations, so they compare only between sites with like neighbours, and to about 0.03 electron. In our tests an imbalance of under 0.2 electron followed the gradient poorly.", "The gradient at Pd1, Pd2 and Pd3 is what is left of large parts that cancel. In our repeats of gradients over 0.3 × 10²¹ V/m² that passed our other checks, our DFT code's and VASP's sizes differed by over a quarter at 3 of 36 sites of Pd and 12 of 55 of Pt.", "At Ca, Pd1, Pd2 and Pd3, a coarser mesh of k-points may change the gradient by up to a quarter, or by 0.04 × 10²¹ V/m² where it is small.", "Where the asymmetry is near 1, Vzz's sign and axis say little."]}, "run_times": {"this_property": ["Our DFT code, r²SCAN single point with electric field gradients (11 atoms, 980 k-points): 16 s on 16 vCPUs (AMD EPYC).", "Our DFT code, r²SCAN single point with electric field gradients (11 atoms, 448 k-points): 48 s on 4 vCPUs (Intel Xeon).", "Our DFT code, r²SCAN single point (11 atoms, 448 k-points): 39 s on 4 vCPUs (AMD EPYC).", "Together these used 10 vCPU-minutes."]}}